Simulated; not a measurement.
{"formula": "Zr5AlSn2", "space_group": "I4/mcm", "property": "surface energy and work function", "of": {"face": "(1 0 1)", "termination": "Zr, with Sn at 0.43 Å beneath it as cut"}, "method": {"name": "r²SCAN on a slab", "program": "dft", "known_error": "In our r²SCAN tests on four faces of Fe and Ni, work functions were 0.25 to 1.0 eV too low, and Fe's mean surface energy matched measurement; other magnets' are untested."}, "notes": ["The slab was started in the crystal's magnetic order, and no other was tried at the face.", "The surface stress is rough: in our test on one face of a metal, it went from 0.8 to 1.9 N/m with the mesh and the thickness.", "The cut breaks 21.3 Zr–Zr (2.77 to 3.62 Å), 17.1 Zr–Sn (2.95 to 3.24 Å), 5.7 Zr–Al (2.91 Å) and 1.4 Al–Al (2.77 Å) bonds per nm², for the two new faces together.", "The slab is bare and stoichiometric. A learned potential (PET-OMat) chose its cut and starting positions, from which r²SCAN relaxed it. A reconstruction may have been missed, and no other thickness was tried.", "The values leave out spin–orbit coupling."], "caution": "The crystal's structure or ground state is in some doubt; see the notes after the results.", "values": {"surface_energy_J_per_m2": 1.66, "work_function_eV": 3.68, "tensile_surface_stress_averaged_over_directions_N_per_m": 1.0, "outer_atoms_move_out_from_slab_middle_A": {"Zr": -0.31}}, "structure": {"cell": {"a": 11.233, "c": 5.538}, "sites": [["Zr", "4b", 0, 0.5, 0.25], ["Zr", "16k", 0.077, 0.2146, 0], ["Al", "4a", 0, 0, 0.25], ["Sn", "8h", 0.1637, 0.6637, 0]], "relaxed_in": "r²SCAN", "starting_structure": "a calculated one from the Materials Cloud three-dimensional crystals database, as copied in the data set Massive Atomic Diversity", "slab": {"atoms": 48, "thickness_A": 14.9, "surface_cell": {"a": 8.41, "b": 8.41, "gamma": 83.8}}}, "ground_state": {"method": "r²SCAN", "program": "dft", "energy_above_hull_meV_per_atom": 0, "magnetic_order": "ferromagnetic", "kind_of_order_is_decided_in_this_method": false}, "notes_on_the_results": {"notes": ["The remaining notes are on the crystal's structure and ground state.", "The magnetic order is undecided, since the lowest states are too close to rank with confidence. DFT often gives a metal weak moments that the real one lacks, so this one's may not be real."]}, "run_times": {"this_property": ["The learned potential PET-OMat, first guess at the structure, which DFT may not use (16 atoms): 9 s on 4 vCPUs (Intel Xeon).", "The learned potential PET-OMat, screening and relaxations of candidate slabs, 4 runs (at most 96 atoms): from 67 s (1 face) to 2.9 min (12 faces) on 16 vCPUs (AMD EPYC), summing to 6.6 min.", "r²SCAN relaxation in a fixed cell (32 atoms, 28 k-points, spin-polarised, cell with vacuum, 6 steps): 2.1 min on 16 vCPUs (Intel Xeon 6975P-C).", "r²SCAN relaxation in a fixed cell (32 atoms, 49 k-points, spin-polarised, cell with vacuum, 4 steps): 9 s on one H100 GPU.", "r²SCAN single point, 4 runs (spin-polarised): from 3.9 min (32 atoms, 50 k-points, cell with vacuum) to 17 min (16 atoms, 900 k-points) on 4 vCPUs, summing to 39 min.", "r²SCAN single point (48 atoms, 49 k-points, spin-polarised, cell with vacuum): 17 s on one H100 GPU.", "r²SCAN single point (16 atoms, 686 k-points, spin-polarised): 3.0 min on 16 vCPUs (Intel Xeon).", "r²SCAN relaxation in a fixed cell (48 atoms, 25 k-points, spin-polarised, cell with vacuum, 5 steps): 16 s on one H100 GPU.", "Together these used 5.7 vCPU-hours and 42 s of an H100.", "These runs were for 3 cuts of its faces together."]}}